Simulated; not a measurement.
{"formula": "BaSm2Ti4O12", "space_group": "Pm", "property": "relaxed structure and ground state", "method": {"name": "revPBE", "program": "Our DFT code and perhaps", "in_general": "The crystal is relaxed with density functional theory in our DFT code, a plane-wave PAW code, using revPBE, a GGA functional, with spin. DFT starts from a learned potential's guess (PET-MAD or PET-OMat) where that lies near the starting structure, and from the starting structure too where the guess goes far. A few collinear magnetic orders are tried wherever a moment survives, and the relaxation keeps the starting symmetry unless such an order lowers it. All this is at 0 K, for perfectly ordered crystals, without zero-point energy, spin–orbit coupling, a Hubbard U or long-range dispersion forces.", "caveats": ["Sm's empty 4f level may really lie below the conduction band, and narrow the gap.", "Holding 4f in the core can leave false steps in formation energy against La and Lu, which keep it in the valence. We haven't measured them in revPBE. A frozen 4f shell overstates the lanthanides' contraction. In our r²SCAN tests against measured cells, insulators' volumes were typically 2% too large with Pr or Nd and 1 to 2% too small with Dy to Tm, against 0.5% too large with Y, La or Lu.", "The real crystal is orthorhombic, with some Ba and some vacancies on the Sm sites at random. This is an ordered model of it.", "Our PAW files hold the 4f electrons of Sm in the core, as those of a trivalent ion, so its 4f moments and levels are left out unless a method treats that shell by name."]}, "notes": ["Sm is calculated as trivalent, with its 4f electrons held in the core, so their moment and levels are left out. Its PAW file is pslibrary's, regenerated by Quantum ESPRESSO 7.5's atomic code with an added f projector that was set by agreement with VASP."], "values": {"volume_Å3_per_atom": 12.95, "density_g_per_cm3": 5.55, "formation_energy_eV_per_atom": -3.037, "band_gap_eV": 2.35, "least_direct_gap_eV": 2.35, "magnetic_order_without_4f_moments": "none"}, "structure": {"cell": {"a": 12.384, "b": 7.698, "c": 23.228, "beta": 91.03}, "sites": [["Ba", "1a", -0.0068, 0, -0.0003], ["Ba", "1a", 0.0935, 0, 0.2716], ["Ba", "1a", 0.3111, 0, 0.6347], ["Ba", "1a", 0.6059, 0, 0.1502], ["Ba", "1a", 0.8154, 0, 0.7617], ["Ba", "1b", 0.103, 0.5, 0.261], ["Ba", "1b", 0.3216, 0.5, 0.623], ["Ba", "1b", 0.5934, 0.5, 0.1328], ["Ba", "1b", 0.8135, 0.5, 0.7493], ["Sm", "1a", 0.1242, 0, 0.8162], ["Sm", "1a", 0.2076, 0, 0.4543], ["Sm", "1a", 0.2774, 0, 0.0764], ["Sm", "1a", 0.3857, 0, 0.8949], ["Sm", "1a", 0.5262, 0, 0.402], ["Sm", "1a", 0.617, 0, 0.5705], ["Sm", "1a", 0.678, 0, 0.9617], ["Sm", "1a", 0.7796, 0, 0.3169], ["Sm", "1a", 0.9064, 0, 0.502], ["Sm", "1b", 0.0284, 0.5, 0.9972], ["Sm", "1b", 0.1302, 0.5, 0.8211], ["Sm", "1b", 0.211, 0.5, 0.438], ["Sm", "1b", 0.2807, 0.5, 0.0804], ["Sm", "1b", 0.4316, 0.5, 0.8908], ["Sm", "1b", 0.6235, 0.5, 0.5794], ["Sm", "1b", 0.7268, 0.5, 0.941], ["Sm", "1b", 0.7872, 0.5, 0.3254], ["Sm", "1b", 0.8997, 0.5, 0.49], ["Ti", "2c", -0.0017, 0.2484, 0.387], ["Ti", "2c", 0.0578, 0.2515, 0.7024], ["Ti", "2c", 0.0698, 0.2516, 0.1206], ["Ti", "2c", 0.1132, 0.2569, 0.5506], ["Ti", "2c", 0.2123, 0.2536, 0.9462], ["Ti", "2c", 0.3073, 0.2471, 0.3442], ["Ti", "2c", 0.3348, 0.2485, 0.7776], ["Ti", "2c", 0.3483, 0.2464, 0.193], ["Ti", "2c", 0.4183, 0.2591, 0.5022], ["Ti", "2c", 0.493, 0.252, 0.0114], ["Ti", "2c", 0.5592, 0.2432, 0.6896], ["Ti", "2c", 0.5728, 0.2553, 0.2847], ["Ti", "2c", 0.6163, 0.2499, 0.8431], ["Ti", "2c", 0.7026, 0.2588, 0.4484], ["Ti", "2c", 0.7967, 0.2501, 0.0546], ["Ti", "2c", 0.8311, 0.2539, 0.6123], ["Ti", "2c", 0.846, 0.2565, 0.2086], ["Ti", "2c", 0.9186, 0.2523, 0.8828], ["O", "1a", 0.0294, 0, 0.4064], ["O", "1a", 0.0427, 0, 0.7272], ["O", "1a", 0.0904, 0, 0.1002], ["O", "1a", 0.0816, 0, 0.5363], ["O", "1a", 0.2297, 0, 0.9681], ["O", "1a", 0.2648, 0, 0.3479], ["O", "1a", 0.3099, 0, 0.7773], ["O", "1a", 0.3735, 0, 0.1739], ["O", "1a", 0.4291, 0, 0.4932], ["O", "1a", 0.4907, 0, 0.9822], ["O", "1a", 0.5235, 0, 0.6679], ["O", "1a", 0.6023, 0, 0.2763], ["O", "1a", 0.6269, 0, 0.8588], ["O", "1a", 0.6832, 0, 0.4703], ["O", "1a", 0.8046, 0, 0.063], ["O", "1a", 0.8101, 0, 0.5892], ["O", "1a", 0.846, 0, 0.2198], ["O", "1a", 0.9108, 0, 0.8778], ["O", "1b", 0.0352, 0.5, 0.716], ["O", "1b", 0.1, 0.5, 0.1184], ["O", "1b", 0.1366, 0.5, 0.5592], ["O", "1b", 0.1949, 0.5, 0.9239], ["O", "1b", 0.3046, 0.5, 0.3466], ["O", "1b", 0.3188, 0.5, 0.8048], ["O", "1b", 0.3607, 0.5, 0.1711], ["O", "1b", 0.3688, 0.5, 0.5028], ["O", "1b", 0.5048, 0.5, 0.0143], ["O", "1b", 0.5556, 0.5, 0.6742], ["O", "1b", 0.5932, 0.5, 0.3013], ["O", "1b", 0.5921, 0.5, 0.835], ["O", "1b", 0.7326, 0.5, 0.4286], ["O", "1b", 0.7677, 0.5, 0.0423], ["O", "1b", 0.8016, 0.5, 0.6229], ["O", "1b", 0.8819, 0.5, 0.2324], ["O", "1b", 0.9075, 0.5, 0.9127], ["O", "1b", 0.9551, 0.5, 0.3903], ["O", "2c", 0.0079, 0.2351, 0.1899], ["O", "2c", 0.0464, 0.2473, 0.9305], ["O", "2c", 0.0759, 0.2982, 0.4704], ["O", "2c", 0.1333, 0.2309, 0.6386], ["O", "2c", 0.1343, 0.29, 0.3561], ["O", "2c", 0.1729, 0.3023, 0.025], ["O", "2c", 0.1767, 0.2666, 0.758], ["O", "2c", 0.2294, 0.2379, 0.138], ["O", "2c", 0.2334, 0.1935, 0.8667], ["O", "2c", 0.2577, 0.2026, 0.5388], ["O", "2c", 0.2699, 0.2482, 0.2567], ["O", "2c", 0.3154, 0.2384, 0.4268], ["O", "2c", 0.3672, 0.2801, 0.9543], ["O", "2c", 0.3979, 0.2695, 0.7082], ["O", "2c", 0.4126, 0.232, 0.0752], ["O", "2c", 0.4494, 0.2269, 0.8329], ["O", "2c", 0.4532, 0.2064, 0.3324], ["O", "2c", 0.4791, 0.2649, 0.5759], ["O", "2c", 0.5076, 0.2681, 0.2121], ["O", "2c", 0.5443, 0.278, 0.4617], ["O", "2c", 0.5877, 0.2863, 0.9246], ["O", "2c", 0.6363, 0.225, 0.7554], ["O", "2c", 0.6332, 0.2079, 0.0441], ["O", "2c", 0.6685, 0.1973, 0.3691], ["O", "2c", 0.672, 0.2267, 0.6359], ["O", "2c", 0.732, 0.2703, 0.2617], ["O", "2c", 0.7347, 0.3038, 0.5292], ["O", "2c", 0.7671, 0.2877, 0.8528], ["O", "2c", 0.7684, 0.2762, 0.1431], ["O", "2c", 0.8122, 0.2227, 0.9732], ["O", "2c", 0.8601, 0.2196, 0.4382], ["O", "2c", 0.8976, 0.23, 0.684], ["O", "2c", 0.9239, 0.2148, 0.319], ["O", "2c", 0.9452, 0.2762, 0.5622], ["O", "2c", 0.9535, 0.2862, 0.066], ["O", "2c", 0.9829, 0.2836, 0.8148]], "relaxed_in": "revPBE", "starting_structure": "a guess, made by putting Sm into the structure of BaNd2Ti4O12 from the Crystallography Open Database", "before_relaxation": {"space_group": "Pm", "cell": {"a": 12.166, "b": 7.673, "c": 22.281, "beta": 90}, "sites": [["Ba", "1a", 0, 0, 0], ["Ba", "1a", 0.108, 0, 0.2588], ["Ba", "1a", 0.291, 0, 0.6445], ["Ba", "1a", 0.615, 0, 0.1445], ["Ba", "1a", 0.798, 0, 0.7588], ["Ba", "1b", 0.115, 0.5, 0.2521], ["Ba", "1b", 0.298, 0.5, 0.6378], ["Ba", "1b", 0.608, 0.5, 0.1378], ["Ba", "1b", 0.791, 0.5, 0.7521], ["Sm", "1a", 0.11, 0, 0.8262], ["Sm", "1a", 0.201, 0, 0.4522], ["Sm", "1a", 0.297, 0, 0.0684], ["Sm", "1a", 0.402, 0, 0.901], ["Sm", "1a", 0.504, 0, 0.401], ["Sm", "1a", 0.609, 0, 0.5684], ["Sm", "1a", 0.705, 0, 0.9522], ["Sm", "1a", 0.796, 0, 0.3262], ["Sm", "1a", 0.906, 0, 0.5], ["Sm", "1b", 0.004, 0.5, 0.9956], ["Sm", "1b", 0.109, 0.5, 0.8282], ["Sm", "1b", 0.205, 0.5, 0.4444], ["Sm", "1b", 0.296, 0.5, 0.0704], ["Sm", "1b", 0.406, 0.5, 0.8966], ["Sm", "1b", 0.61, 0.5, 0.5704], ["Sm", "1b", 0.701, 0.5, 0.9444], ["Sm", "1b", 0.797, 0.5, 0.3282], ["Sm", "1b", 0.902, 0.5, 0.4956], ["Ti", "2c", 0.004, 0.265, 0.3826], ["Ti", "2c", 0.0379, 0.252, 0.7091], ["Ti", "2c", 0.088, 0.263, 0.1119], ["Ti", "2c", 0.103, 0.259, 0.5574], ["Ti", "2c", 0.203, 0.25, 0.9483], ["Ti", "2c", 0.303, 0.241, 0.3392], ["Ti", "2c", 0.318, 0.237, 0.7847], ["Ti", "2c", 0.3681, 0.248, 0.1875], ["Ti", "2c", 0.402, 0.235, 0.514], ["Ti", "2c", 0.504, 0.235, 0.014], ["Ti", "2c", 0.5379, 0.248, 0.6875], ["Ti", "2c", 0.588, 0.237, 0.2847], ["Ti", "2c", 0.603, 0.241, 0.8392], ["Ti", "2c", 0.703, 0.25, 0.4483], ["Ti", "2c", 0.803, 0.259, 0.0574], ["Ti", "2c", 0.818, 0.263, 0.6119], ["Ti", "2c", 0.8681, 0.252, 0.2091], ["Ti", "2c", 0.902, 0.265, 0.8826], ["O", "1a", 0.03, 0, 0.3713], ["O", "1a", 0.047, 0, 0.7303], ["O", "1a", 0.079, 0, 0.1013], ["O", "1a", 0.104, 0, 0.5483], ["O", "1a", 0.225, 0, 0.9703], ["O", "1a", 0.272, 0, 0.3413], ["O", "1a", 0.287, 0, 0.7773], ["O", "1a", 0.402, 0, 0.1603], ["O", "1a", 0.421, 0, 0.4913], ["O", "1a", 0.485, 0, 0.9913], ["O", "1a", 0.504, 0, 0.6603], ["O", "1a", 0.619, 0, 0.2773], ["O", "1a", 0.634, 0, 0.8413], ["O", "1a", 0.681, 0, 0.4703], ["O", "1a", 0.802, 0, 0.0483], ["O", "1a", 0.827, 0, 0.6013], ["O", "1a", 0.859, 0, 0.2303], ["O", "1a", 0.876, 0, 0.8713], ["O", "1b", 0.004, 0.5, 0.7363], ["O", "1b", 0.119, 0.5, 0.1193], ["O", "1b", 0.134, 0.5, 0.5553], ["O", "1b", 0.181, 0.5, 0.9263], ["O", "1b", 0.302, 0.5, 0.3483], ["O", "1b", 0.327, 0.5, 0.7953], ["O", "1b", 0.359, 0.5, 0.1663], ["O", "1b", 0.376, 0.5, 0.5253], ["O", "1b", 0.53, 0.5, 0.0253], ["O", "1b", 0.547, 0.5, 0.6663], ["O", "1b", 0.579, 0.5, 0.2953], ["O", "1b", 0.604, 0.5, 0.8483], ["O", "1b", 0.725, 0.5, 0.4263], ["O", "1b", 0.772, 0.5, 0.0553], ["O", "1b", 0.787, 0.5, 0.6193], ["O", "1b", 0.902, 0.5, 0.2363], ["O", "1b", 0.921, 0.5, 0.9053], ["O", "1b", 0.985, 0.5, 0.4053], ["O", "2c", 0.032, 0.237, 0.1903], ["O", "2c", 0.055, 0.214, 0.9223], ["O", "2c", 0.072, 0.252, 0.4703], ["O", "2c", 0.119, 0.214, 0.6493], ["O", "2c", 0.145, 0.28, 0.3553], ["O", "2c", 0.146, 0.32, 0.0213], ["O", "2c", 0.163, 0.287, 0.7653], ["O", "2c", 0.243, 0.213, 0.1313], ["O", "2c", 0.26, 0.18, 0.8753], ["O", "2c", 0.261, 0.22, 0.5413], ["O", "2c", 0.287, 0.286, 0.2473], ["O", "2c", 0.334, 0.248, 0.4263], ["O", "2c", 0.351, 0.286, 0.9743], ["O", "2c", 0.374, 0.263, 0.7063], ["O", "2c", 0.439, 0.249, 0.0873], ["O", "2c", 0.452, 0.244, 0.8263], ["O", "2c", 0.454, 0.244, 0.3263], ["O", "2c", 0.467, 0.249, 0.5873], ["O", "2c", 0.532, 0.263, 0.2063], ["O", "2c", 0.555, 0.286, 0.4743], ["O", "2c", 0.572, 0.248, 0.9263], ["O", "2c", 0.619, 0.286, 0.7473], ["O", "2c", 0.645, 0.22, 0.0413], ["O", "2c", 0.646, 0.18, 0.3753], ["O", "2c", 0.663, 0.213, 0.6313], ["O", "2c", 0.743, 0.287, 0.2653], ["O", "2c", 0.76, 0.32, 0.5213], ["O", "2c", 0.761, 0.28, 0.8553], ["O", "2c", 0.787, 0.214, 0.1493], ["O", "2c", 0.834, 0.252, 0.9703], ["O", "2c", 0.851, 0.214, 0.4223], ["O", "2c", 0.874, 0.237, 0.6903], ["O", "2c", 0.939, 0.251, 0.3093], ["O", "2c", 0.952, 0.256, 0.5703], ["O", "2c", 0.954, 0.256, 0.0703], ["O", "2c", 0.967, 0.251, 0.8093]]}}, "notes_on_the_results": {"notes": ["Relaxed BaSm₂Ti₄O₁₂: space group Pm, 171 atoms in the primitive cell, 12.95 Å³ per atom, 5.55 g/cm³", "Neighbours: Ba1 has 10 O at 2.59 to 3.03 Å [2 more O at 3.27 Å]. Ba2 and Ba7 have 11 O at 2.71 to 3.27 Å. Ba3 has 10 O (7 at 2.73 to 2.88 and 3 at 3.23 to 3.31 Å) [2 more O at 3.61 to 3.62 Å]. Ba4 and Ba9 have 12 O at 2.79 to 3.61 Å [more O from 3.65 Å]. Ba5, Ba6 and Ba8 have 11 O at 2.74 to 3.41 Å [more O from 3.55 Å]. Sm1, Sm10 and Sm11 have 9 O at 2.28 to 3.03 Å [more O from 3.38 Å]. Sm2 and Sm4 have 10 O at 2.36 to 3.12 Å [2 more O at 3.31 to 3.40 Å]. Sm3 has 9 O (7 at 2.39 to 2.57 and 2 at 2.91 Å) [1 more O at 3.46 Å]. Sm5 and Sm9 have 8 O at 2.30 to 2.85 Å [more O from 3.08 Å]. Sm6 and Sm17 have 10 O at 2.40 to 2.95 Å [2 more O at 3.42 to 3.50 Å]. Sm7, Sm12 and Sm16 have 9 O at 2.34 to 2.98 Å [more O from 3.26 Å]. Sm8 has 8 O at 2.37 to 2.51 Å. Sm13 has 9 O (8 at 2.31 to 2.64 and 1 at 3.20 Å) [2 more O at 3.57 Å]. Sm14 has 10 O (8 at 2.39 to 2.65 and 2 at 2.99 to 3.04 Å) [2 more O at 3.44 Å]. Sm15 has 8 O at 2.37 to 2.55 Å [2 more O at 3.36 Å]. Sm18 has 10 O at 2.43 to 2.72 Å [2 more O at 3.32 to 3.34 Å]. Ti1, Ti4 to Ti6, Ti9 and Ti13 to Ti15 have 6 O at 1.83 to 2.22 Å [TiO₆ octahedron, uneven bonds, angles 77 to 101°]. Ti2, Ti8, Ti11 and Ti17 have 5 O at 1.77 to 2.06 Å [TiO₅ square pyramid; more O from 2.74 Å]. Ti3, Ti7 and Ti18 have 6 O (5 at 1.80 to 2.05 and 1 at 2.48 to 2.61 Å). Ti10 and Ti12 have 6 O (5 at 1.81 to 2.05 and 1 at 2.32 to 2.36 Å) [TiO₆ octahedron, uneven bonds, angles 76 to 102°]. Ti16 has 6 O at 1.85 to 2.28 Å [TiO₆ octahedron, uneven bonds, angles 76 to 104°]. O1 and O5 have 2 Ti at 2.00 to 2.03 Å (146 to 149° apart), 2 Sm at 2.45 to 2.72 Å and 1 Ba at 3.03 to 3.24 Å. O2, O8, O12, O25, O26, O32 to O34 and O71 have 2 Ti at 1.92 to 2.03 Å (139 to 156° apart), 1 Sm at 2.28 to 2.54 Å and 1 Ba at 2.74 to 3.04 Å. O3, O6, O11 and O38 have 2 Ti at 1.92 to 2.08 Å (141 to 155° apart), 1 Sm at 2.39 to 2.58 Å and 1 Ba at 2.59 to 2.74 Å. O4, O10, O16, O24, O31, O35, O36, O43, O44, O49, O52, O61, O62 and O67 have 2 Ti at 1.89 to 2.11 Å and 2 Sm at 2.30 to 2.57 Å. O7, O13, O20 and O30 have 2 Ti at 1.94 to 1.96 Å (157 to 162° apart), 2 Sm (1 at 2.39 to 2.49 and 1 at 2.87 to 3.12 Å) and 1 Ba at 3.28 to 3.42 Å. O9 has 2 Ti at 2.01 Å (166° apart) and 3 Sm (1 at 2.45, 1 at 2.87 and 1 at 2.91 Å). O14 and O22 have 2 Ti at 1.98 to 2.07 Å (147 to 148° apart) and 3 Sm (2 at 2.48 to 2.70 and 1 at 2.85 to 3.04 Å). O15 has 2 Ti at 1.94 Å (167° apart), 2 Ba at 2.78 and 3.22 Å and 1 Sm at 2.80 Å. O17, O59 and O64 have 2 Ti at 1.90 to 2.06 Å (154 to 165° apart), 1 Sm at 2.41 to 2.68 Å and 2 Ba at 2.97 to 3.36 Å. O18 has 2 Ti at 1.95 Å (171° apart), 2 Ba at 2.93 and 2.99 Å and 1 Sm at 3.03 Å. O19 and O21 have 2 Ti at 1.90 to 1.96 Å (155 to 159° apart), 1 Sm at 2.69 to 2.98 Å and 1 Ba at 2.71 to 2.87 Å. O23 has 2 Ti at 1.95 Å (176° apart), 1 Sm at 2.44 Å and 1 Ba at 3.16 Å. O27 has 2 Ti at 1.92 Å (170° apart), 1 Ba at 2.95 Å and 3 Sm (1 at 2.99, 1 at 3.20 and 1 at 3.26 Å). O28 has 2 Ti at 2.01 Å (159° apart), 1 Sm at 2.37 Å and 2 Ba at 3.11 and 3.61 Å. O29, O53 and O56 have 2 Ti at 1.84 to 1.99 Å (145 to 157° apart) and 1 Sm at 2.43 to 2.56 Å. O37, O40, O47, O50, O58 and O65 have 2 Ti (1 at 1.77 to 1.81 and 1 at 2.06 to 2.10 Å) (128 to 140° apart) and 2 Ba at 2.78 to 3.14 Å. O39 and O63 have 2 Ti (1 at 1.94 and 1 at 2.18 to 2.28 Å) and 3 Sm (1 at 2.37 to 2.41 and 2 at 2.71 to 2.93 Å). O41 and O46 have 2 Ti (1 at 1.86 to 1.87 and 1 at 2.19 to 2.22 Å) (152 to 156° apart), 1 Sm at 2.58 to 2.66 Å and 2 Ba at 2.76 to 3.10 Å. O42 and O45 have 2 Ti (1 at 1.93 to 1.94 and 1 at 2.48 to 2.61 Å) and 3 Sm (2 at 2.32 to 2.48 and 1 at 2.88 to 2.91 Å). O48 and O70 have 2 Ti (1 at 1.85 to 1.92 and 1 at 2.11 to 2.15 Å) and 2 Sm at 2.36 to 2.59 Å. O51 has 1 Ti at 1.81 Å, 2 Sm at 2.45 and 2.64 Å and 2 Ba at 3.31 and 3.44 Å. O54 has 1 Ti at 1.86 Å, 2 Sm at 2.54 and 2.66 Å and 2 Ba at 2.89 and 3.23 Å. O55 and O68 have 2 Ti at 1.86 to 2.03 Å (127° apart) and 2 Ba at 2.74 to 2.80 Å. O57 has 2 Ti at 1.95 and 2.36 Å and 3 Sm (1 at 2.41, 1 at 2.61 and 1 at 2.65 Å). O60 has 2 Ti at 1.94 and 2.32 Å and 3 Sm (1 at 2.39, 1 at 2.46 and 1 at 2.95 Å). O66 has 2 Ti at 1.92 and 2.51 Å, 2 Sm at 2.40 and 2.49 Å and 1 Ba at 2.88 Å. O69 has 1 Ti at 1.83 Å, 2 Sm at 2.43 and 2.78 Å and 2 Ba at 2.90 and 3.41 Å. O72 has 1 Ti at 1.80 Å, 2 Sm at 2.47 and 2.80 Å and 2 Ba at 3.06 and 3.24 Å. The shortest Sm–Ti distance is 3.13 Å, Ba–Ti 3.37 Å, Ti–Ti 3.47 Å, Sm–Sm 3.65 Å, Ba–Ba 3.86 Å and Ba–Sm 3.87 Å.", "DFT ends in this structure both from the starting structure and from a learned potential's guess.", "Formation energy: −3.037 eV per atom, from bcc Ba (space group Im-3m), rhombohedral Sm (space group R-3m), hcp Ti (space group P6_3/mmc) and O₂ molecules.", "Holding 4f in the core can leave false steps in formation energy against La and Lu, which keep it in the valence. We haven't measured them in revPBE. A frozen 4f shell overstates the lanthanides' contraction. In our r²SCAN tests against measured cells, insulators' volumes were typically 2% too large with Pr or Nd and 1 to 2% too small with Dy to Tm, against 0.5% too large with Y, La or Lu. Sm's empty 4f level may really lie below the conduction band, and narrow the gap.", "Magnetism: no moments survive from a start with parallel spins. Sm's 4f moment is left out, since its 4f electrons are held in the core.", "Band gap (revPBE): 2.35 eV, direct, at Γ. The valence bands are as high at the zone-boundary point k = (0, 0, 0.5), to within 0.01 eV. Here k is in the reciprocal axes of the conventional cell."]}, "run_times": {"this_calculation": ["The learned potential PET-OMat, first guess at the structure, which DFT may not use (171 atoms): 76 s on 4 vCPUs (AMD EPYC).", "Our DFT code, revPBE single point, 3 runs (171 atoms): from 13 min (6 k-points, spin-polarised) to 36 min (24 k-points) on 16 vCPUs (Intel Xeon), summing to 80 min.", "Our DFT code, revPBE relaxation, unconverged (171 atoms, 6 k-points, 40 steps): 2.2 h on 16 vCPUs (Intel Xeon).", "Our DFT code, revPBE relaxation, 3 runs (171 atoms): from 17 min (6 k-points, 5 steps) to 4.0 h (8 k-points, spin-polarised, 21 steps) on 16 vCPUs (Intel Xeon), summing to 7.4 h.", "Our DFT code, revPBE relaxation, unfinished (171 atoms, 8 k-points, spin-polarised): 5.0 h on 16 vCPUs (Intel Xeon).", "Our DFT code, revPBE single point with band energies, 2 runs (171 atoms, 6 k-points): 18 min (bands at 10 k-points) and 54 min (bands at 42 k-points) on 16 vCPUs (Intel Xeon).", "Together these used 274 vCPU-hours."]}}